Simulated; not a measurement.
{"formula": "CuAmSe2", "space_group": "P3m1", "property": "plasma frequency and Fermi velocity", "method": {"name": "r²SCAN", "program": "The DFT code and BoltzTraP2 26.3.1", "known_error": "In our tests on 28 metals, its plasma frequencies missed the measured ones by 13% in the median and were mostly too high, most of all in the magnets Fe and FeSn, at 1.7 and 2.6 times the measured."}, "notes": ["BoltzTraP2 interpolated the bands from 244 irreducible k-points. The sums over the Fermi surface are at 300 K, without spin–orbit coupling. The plasma frequency is Drude's, unscreened. All electrons are taken to have one mean free path λ, which isn't calculated. Correlations that make electrons heavier are left out.", "In reality an actinide's 5f bands are much changed by spin–orbit coupling and by correlation, which are left out, so these figures are only a rough guide wherever those bands reach the Fermi level.", "These are the figures of the magnetic order that is given, and can change much with that order.", "The remaining notes are on the crystal's structure and ground state.", "Nearly all the compounds of Am from which the hull is built are copies of like elements' compounds, so a missing competing phase is likelier than usual.", "A partly filled 5f shell has several states in r²SCAN, and a calculation can end in one that is up to 0.1 eV per atom above the lowest, with another gap and another ranking of the magnetic orders. In our tests against measurement, r²SCAN bound trivalent americium too weakly, by about 0.8 eV for each Am atom, and tetravalent by 0.4. So it can make americium divalent where it really isn't.", "The ground state's moments on americium are the spins alone, without the orbital moments that spin–orbit coupling brings. In trivalent americium, the usual kind, the orbital moment cancels the spin, so americium may really have no moment.", "r²SCAN puts the filled 5f levels of americium too high and the empty ones too low, which can close a gap, and then makes its magnetic order unreliable.", "r²SCAN can give a metal moments that are too large, or that the real one lacks, and can choose the wrong order."], "structure": {"cell": {"a": 4.139, "c": 6.463}, "sites": [["Cu", "1a", 0, 0, 0], ["Am", "1b", "1/3", "2/3", 0.386], ["Se", "1a", 0, 0, 0.6297], ["Se", "1c", "2/3", "1/3", 0.1103]], "relaxed_in": "r²SCAN", "starting_structure": "a guess, made by putting other elements into another crystal's structure, with its cell estimated from like compounds, by learned potentials and a fit to DFT's volumes"}, "values": {"plasma_frequency_eV": 2.56, "rms_fermi_velocity_1e5_m_per_s": 2.9, "resistivity_times_mean_free_path_1e-16_ohm_m2": 23.0, "lowest_plasma_frequency_eV": 1.92, "highest_plasma_frequency_eV": 2.83, "resistivity_times_mean_free_path_along_best_axis_1e-16_ohm_m2": 19.7, "resistivity_times_mean_free_path_along_worst_axis_1e-16_ohm_m2": 34.8, "spin_polarisation_of_current_percent": 100}, "ground_state": {"method": "r²SCAN", "program": "dft", "energy_above_hull_meV_per_atom": 50, "magnetic_order": "ferromagnetic"}, "notes_on_the_results": {"notes": ["The plasma frequency is 2.83 eV in the ab plane and 1.92 along c, with a root mean square of 2.56.", "The resistivity times λ is 19.7 × 10⁻¹⁶ Ω m² in the ab plane and 34.8 along c, with a harmonic mean of 23.0.", "The mean plasma frequency is 2.56 eV for the majority spin and 0.00 eV for the minority spin, which add in squares. In these sums the two spins have 0.71 and 0.00 states per eV and atom. With one relaxation time, the current's spin polarisation is 100%, in favour of the majority spin.", "The remaining notes are on the crystal's structure and ground state.", "Another structure of this formula, one built by analogy with a form of CuNpSe₂, in space group P2_1/c, lies 39 meV per atom below the crystal."]}, "run_times": {"this_property": ["r²SCAN single point with band energies, 3 runs (4 atoms, 3,072 k-points, spin-polarised): from 86 s (bands at 244 k-points) to 2.6 min (bands at 94 k-points) on 16 vCPUs (Intel Xeon), summing to 5.6 min.", "BoltzTraP2, band interpolation and Boltzmann transport, 2 runs (4 atoms, 7 bands): 7 s (244 irreducible k-points) and 10 s (94 irreducible k-points) on 4 vCPUs (AMD EPYC).", "Together these used 90 vCPU-minutes."]}}